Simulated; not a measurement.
{"formula": "BaMgF4", "space_group": "Cmc2_1", "property": "the elastic constants, and the bulk, shear and Young's moduli, in a hybrid", "method": {"name": "small strains in a hybrid, starting from the crystal as relaxed in B3LYP", "program": "dft", "run_in": "B3LYP", "as_run": ["The DFT code strained the relaxed crystal in B3LYP. Its stresses are corrected for a coarse k-mesh by runs of r²SCAN."], "by_quantity": ["bulk modulus: B3LYP, Hill's mean"], "in_general": "The crystal is strained slightly along each independent direction, in the hybrid that relaxed it and its own magnetic order. Each cell's atoms are relaxed on a coarse k-mesh, and r²SCAN's change of stress on a fine one corrects for that, except in a magnetic or correlated insulator, or where a strain nearly closes r²SCAN's gap. The moduli are Hill's means at 0 K. The DFT code relaxes the crystal and each strained cell's atoms, and gives the stresses. Our own scripts combine them and fit the constants."}, "notes": ["The DFT code strained the relaxed crystal in B3LYP. Its stresses are corrected for a coarse k-mesh by runs of r²SCAN."], "values": {"bulk_modulus_in_GPa": 60, "shear_modulus_in_GPa": 30, "Young's_modulus_in_GPa": 78}, "structure": {"cell": {"a": 4.139, "b": 14.845, "c": 5.902}, "sites": [["Ba", "4a", 0, 0.1509, 0], ["Mg", "4a", 0, 0.4167, 0.0413], ["F", "4a", 0, 0.0788, 0.5555], ["F", "4a", 0, 0.3052, 0.2297], ["F", "4a", 0, 0.339, 0.7742], ["F", "4a", 0, 0.4734, 0.3564]], "relaxed_in": "B3LYP", "starting_structure": "a measured one from the Crystallography Open Database"}, "notes_on_the_results": {"notes": ["Elastic constants in GPa (atoms relaxed under strains of about 1%, x along a and y in the plane of a and b): C₁₁ = 129, C₁₂ = 34.6, C₁₃ = 65.4, C₂₂ = 76.4, C₂₃ = 31.2, C₃₃ = 97.9, C₄₄ = 21.4, C₅₅ = 53.1, C₆₆ = 29.9.", "A polycrystal, by Hill's mean: bulk modulus 59.7 GPa, shear modulus 30.4 GPa, Young's modulus 78.1 GPa, Poisson's ratio 0.28.", "Held at the hybrid's lattice and not its own, and with its atoms relaxed, r²SCAN gives a bulk modulus of 54.6 GPa and a shear modulus of 30.5 GPa."]}, "run_times": {"this_calculation": ["r²SCAN relaxation in a fixed cell for the elastic constants, 7 runs (12 atoms, 135 k-points): from 25 s (5 steps) to 71 s (6 steps) on 16 vCPUs, summing to 5.8 min.", "B3LYP relaxation in a fixed cell for the elastic constants, 6 runs (12 atoms, 36 k-points): from 1.8 min (5 steps) to 5.6 min (6 steps) on 16 vCPUs, summing to 22 min.", "r²SCAN single point for the elastic constants, 12 runs (12 atoms): from 8 s (36 k-points) to 20 s (135 k-points) on 4 vCPUs (Intel Xeon), summing to 2.7 min.", "Together these used 7.7 vCPU-hours."]}}